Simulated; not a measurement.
{"formula": "Sr4Mn3O10", "space_group": "Cmce", "property": "relaxed structure and formation energy", "method": {"name": "r²SCAN+U (U = 1.7 eV on Mn)", "program": "dft", "known_error": "On oxides and halides with a U in our tests, it missed measured formation enthalpies by 0.03 eV per atom and volumes by 1% on average. Its competing phases and elements may have used any of our builds. Put on one zero, their energies agreed within 0.13 meV per atom in nine of ten, but about one magnetic run in fifty ended in another state."}, "notes": ["The hull is built from a list of measured and predicted phases of these elements, in the same method. Most of those were relaxed by a learned potential and then loosely by DFT, which in a few left the potential's cell as it was.", "The energies of the metals with a U, and of O₂, F₂ and Cl₂, each have a shift that is fitted to measured formation enthalpies.", "A label such as Sr1 counts that element's sites, in the structure's order.", "The formation energy is relative to fcc Sr (ferromagnetic in r²SCAN, unlike the real metal; the moments lower that metal by about 8 meV per Sr atom), Mn's fitted energy and O₂'s fitted energy.", "In our tests on oxides, the gap in r²SCAN with a U missed measured ones by 0.5 eV on average, and was about as often too wide as too narrow.", "r²SCAN+U can choose the wrong magnetic order, or give one to a crystal that really has none."], "caution": "Some of these results are doubtful; see the notes after them.", "values": {"formation_energy_eV_per_atom": -2.627, "energy_above_hull_meV_per_atom": 4, "band_gap_eV": 2.57, "gap_is_direct": false, "least_direct_gap_eV": 2.6, "density_g_per_cm3": 5.24, "volume_Å3_per_atom": 12.59, "magnetic_order": "antiferromagnetic", "kind_of_order_is_decided_in_this_method": true, "net_moment_μB_per_formula_unit": 0.0, "dimensions_of_bonding": 3, "is_polar": false, "nearest_neighbours_Å": {"Mn–O": 1.79, "Sr–O": 2.41}, "neighbours": {"Sr1": "10 O at 2.41 to 2.86 Å", "Sr2": "10 O at 2.55 to 2.91 Å [1 more O at 3.42 Å]", "Mn1 and Mn2": "6 O at 1.79 to 2.06 Å [MnO₆ octahedron, uneven bonds, angles 80 to 98°]", "O1": "2 Mn at 1.85 Å (170° apart) and 4 Sr (2 at 2.68 and 2 at 2.82 Å)", "O2 and O4": "2 Mn at 1.89 to 2.06 Å (78 to 81° apart) and 4 Sr at 2.55 to 2.86 Å", "O3": "1 Mn at 1.79 Å and 4 Sr (1 at 2.41, 2 at 2.79 and 1 at 2.91 Å)"}, "shortest_distances_of_other_pairs_Å": {"Mn–Mn": 2.5, "Sr–Mn": 3.22, "Sr–Sr": 3.65}, "lowest_mixture_of_other_formulas": [{"formula": "Sr7Mn4O15", "space_group": "P2_1/c", "share_of_atoms": 0.51, "formation_energy_eV_per_atom": -2.709, "structure_is_from": "the Materials Project"}, {"formula": "SrMnO3", "space_group": "C222_1", "share_of_atoms": 0.49, "formation_energy_eV_per_atom": -2.551, "structure_is_from": "the Materials Project"}], "energy_above_that_mixture_meV_per_atom": 4}, "measured": ["Measured at 293 K: a = 5.477 Å, b = 12.466 Å and c = 12.528 Å (Solid State Sciences 2, 1, 1998; COD 1519040). The relaxed volume is 0.1% larger. In the measured cell, the relaxed fractional coordinates put every atom within 0.09 Å of its measured place.", "Measured: volume 12.58 Å³/atom (293 K, diffraction)."], "structure": {"cell": {"a": 5.477, "b": 12.416, "c": 12.589}, "sites": [["Sr", "8f", 0, 0.0319, 0.3581], ["Sr", "8f", 0, 0.239, 0.1146], ["Mn", "4a", 0, 0, 0], ["Mn", "8f", 0, 0.1297, 0.8477], ["O", "8e", 0.25, 0.3828, 0.25], ["O", "8f", 0, 0.0363, 0.1461], ["O", "8f", 0, 0.2259, 0.3454], ["O", "16g", 0.2285, 0.1088, 0.9634]], "relaxed_in": "r²SCAN+U (U = 1.7 eV on Mn)", "before_relaxation": {"source": "a calculated one from the Materials Project", "space_group": "P222_1", "cell": {"a": 5.542, "b": 12.614, "c": 12.826}, "sites": [["Sr", "4e", 0.2443, 0.2378, 0.1062], ["Sr", "4e", 0.2474, 0.4708, 0.8557], ["Sr", "4e", 0.2514, 0.0286, 0.3538], ["Sr", "4e", 0.2535, 0.2624, 0.6038], ["Mn", "2a", 0.2512, 0, 0], ["Mn", "2b", 0.7425, 0.5, 0], ["Mn", "4e", 0.2476, 0.1353, 0.849], ["Mn", "4e", 0.2521, 0.3664, 0.348], ["O", "2c", 0, 0.3829, 0.25], ["O", "2c", 0, 0.8796, 0.25], ["O", "2d", 0.5, 0.3791, 0.25], ["O", "2d", 0.5, 0.8701, 0.25], ["O", "4e", 0.02, 0.107, 0.9629], ["O", "4e", 0.0264, 0.3928, 0.4626], ["O", "4e", 0.237, 0.278, 0.8615], ["O", "4e", 0.2476, 0.2227, 0.3539], ["O", "4e", 0.2536, 0.0362, 0.1463], ["O", "4e", 0.2597, 0.4632, 0.6458], ["O", "4e", 0.479, 0.1085, 0.9625], ["O", "4e", 0.4842, 0.3906, 0.4626]]}}, "notes_on_the_results": {"notes": ["DFT reaches this structure both by itself and after a learned potential has taken the relaxation's first steps. No distortion of lower symmetry was looked for, except any that an order of spins or orbitals brings, so the crystal may be unstable against one.", "The crystal's relaxation began in space group P222_1 with 68 atoms in the primitive cell, and ended within 0.03 Å of the higher symmetry of space group Cmce.", "Through its 10 O, Sr1 shares faces with 6 Sr and 5 Mn, edges with 2 Sr, and corners with 6 Sr and 4 Mn. Through its 10 O, Sr2 shares faces with 5 Sr and 4 Mn, edges with 4 Sr and 1 Mn, and corners with 6 Sr and 3 Mn. Through its 6 O, Mn1 shares faces with 6 Sr and 2 Mn, and corners with 6 Sr. Through its 6 O, Mn2 shares faces with 6 Sr and 1 Mn, an edge with 1 Sr, and corners with 4 Sr and 2 Mn (Mn–O–Mn 170°).", "No other structure of this formula was found to lie lower.", "The relaxed crystal is itself among the listed phases, one from the Materials Project, and the Materials Project or the COD lists a sample in its space group.", "In rougher runs, whose k-points may differ, another magnetic order lies only 1.1 meV per Mn above the one that is given, and has a gap in r²SCAN+U that is about 0.5 eV narrower.", "Occupations of the d shells' natural orbitals, out of 1 for each spin, with U = 1.7 eV on Mn: Mn1, majority 0.99 × 3, 0.49, 0.48 and minority 0.34 × 2, 0.15, 0.14 × 2; Mn2, majority 0.99 × 3, 0.48, 0.45 and minority 0.34, 0.32, 0.17, 0.16, 0.15.", "The band gap is indirect, from Γ to a point near k = (0.16, 0, 0.5). The least direct gap lies at a point near k = (0.14, 0.42, 0.39). Here k is in the reciprocal axes of the conventional cell."]}, "run_times": {"relaxation_and_ground_state": ["The learned potential PET-OMat, first guess at the structure, which DFT may not use (68 atoms): 15 s on 4 vCPUs (AMD EPYC).", "r²SCAN+U single point, 62 runs: from 17 s (68 atoms, 12 k-points, light settings) to 70 s (68 atoms, 63 k-points, spin-polarised) on 16 vCPUs, summing to 33 min.", "r²SCAN+U relaxation, 7 runs (68 atoms, spin-polarised): from 49 s (8 k-points, 5 steps) to 2.8 min (12 k-points, 9 steps) on 16 vCPUs (AMD EPYC), summing to 13 min.", "r²SCAN+U single point with band energies, 3 runs (34 atoms, 120 k-points, spin-polarised): from 50 s (bands at 15 k-points) to 70 s (bands at 63 k-points) on 16 vCPUs (AMD EPYC), summing to 3.0 min.", "Together these used 13 vCPU-hours."]}}